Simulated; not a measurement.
{"formula": "Sc6GaAs2Se3", "space_group": "C2/m", "property": "Bader charges", "method": {"name": "r²SCAN, with Bader's analysis of the density", "program": "our DFT code", "known_error": "In our tests on over 100 crystals, our DFT code's and VASP's mean charges of an element differed by 0.01 e in the median, and by about 0.3 e at most, in perchlorates, where our DFT code's match a calculation with all the electrons."}, "notes": ["Sites are numbered by element in the order of the structure's list, and are given only where an element's atoms differ by 0.05 e or more.", "A Bader charge is not an oxidation state: in a salt it's usually smaller, and in an alloy it also counts how the atoms share the space.", "Our own script averages the atoms' charges, and gives any maximum of the density on a bond between two like atoms of a non-metal or metalloid to those atoms.", "Electrons between the atoms, as in an electride, count as an atom's unless the density has a maximum there."], "structure": {"cell": {"a": 16.97, "b": 3.837, "c": 7.833, "beta": 103.78}, "sites": [["Sc", "4i", 0.1623, 0, 0.0877], ["Sc", "4i", 0.1705, 0, 0.5758], ["Sc", "4i", 0.4988, 0, 0.7551], ["Ga", "2a", 0, 0, 0], ["As", "4i", 0.3335, 0, 0.6661], ["Se", "2c", 0, 0, 0.5], ["Se", "4i", 0.3314, 0, 0.1684]], "relaxed_in": "r²SCAN", "starting_structure": "a calculated one from the Alexandria database"}, "values": {"mean_charges_e": {"Sc": 1.62, "Ga": -1.81, "As": -1.79, "Se": -1.44}, "charges_of_unlike_sites_e": {"Sc1": 1.62, "Sc2": 1.67, "Sc3": 1.58}, "mean_basin_volumes_Å3": {"Sc": 11.5, "Ga": 29.9, "As": 29.9, "Se": 29.8}}, "ground_state": {"method": "r²SCAN", "program": "our DFT code", "energy_above_hull_meV_per_atom": 34, "magnetic_order": "none"}, "run_times": {"this_property": ["Our DFT code, r²SCAN single point with Bader charges (12 atoms, 405 k-points): 22 s on 16 vCPUs (AMD EPYC)."]}}